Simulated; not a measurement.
{"formula": "Ti6RuSb2", "space_group": "P-62m", "property": "plasma frequency and Fermi velocity", "method": {"name": "r²SCAN", "program": "The DFT code and BoltzTraP2 26.3.1", "known_error": "In our tests on 28 metals, its plasma frequencies missed the measured ones by 13% in the median and were mostly too high, most of all in the magnets Fe and FeSn, at 1.7 and 2.6 times the measured."}, "notes": ["BoltzTraP2 interpolated the bands from 806 irreducible k-points. The sums over the Fermi surface are at 300 K, without spin–orbit coupling. The plasma frequency is Drude's, unscreened. All electrons are taken to have one mean free path λ, which isn't calculated. Correlations that make electrons heavier are left out.", "These are the figures of the magnetic order that is given, and can change much with that order."], "caution": "The crystal's structure or ground state is in some doubt; see the notes after the results.", "structure": {"cell": {"a": 7.386, "c": 3.407}, "sites": [["Ti", "3f", 0.3959, 0, 0], ["Ti", "3g", 0.7515, 0, 0.5], ["Ru", "1a", 0, 0, 0], ["Sb", "2d", "1/3", "2/3", 0.5]], "relaxed_in": "r²SCAN", "starting_structure": "a calculated one from the Open Quantum Materials Database"}, "values": {"plasma_frequency_eV": 2.18, "rms_fermi_velocity_1e5_m_per_s": 2.08, "resistivity_times_mean_free_path_1e-16_ohm_m2": 27.0, "lowest_plasma_frequency_eV": 1.32, "highest_plasma_frequency_eV": 3.27, "resistivity_times_mean_free_path_along_best_axis_1e-16_ohm_m2": 14.7, "resistivity_times_mean_free_path_along_worst_axis_1e-16_ohm_m2": 46.6}, "ground_state": {"method": "r²SCAN", "program": "dft", "energy_above_hull_meV_per_atom": 92, "magnetic_order": "antiferromagnetic", "kind_of_order_is_decided_in_this_method": false}, "notes_on_the_results": {"notes": ["The plasma frequency is 1.32 eV in the ab plane and 3.27 along c, with a root mean square of 2.18. On their own k-mesh, these sums have 0.75 states per eV and atom at the Fermi level.", "The resistivity times λ is 46.6 × 10⁻¹⁶ Ω m² in the ab plane and 14.7 along c, with a harmonic mean of 27.0.", "The remaining notes are on the crystal's structure and ground state.", "The magnetic order is undecided, since the lowest states are too close to rank with confidence. DFT often gives a metal weak moments that the real one lacks, so this one's may not be real."]}, "run_times": {"this_property": ["r²SCAN single point with band energies, 8 runs (18 atoms, 392 k-points, spin-polarised): from 1.7 min (bands at 52 k-points) to 4.8 min (bands at 310 k-points) on 16 vCPUs, summing to 23 min.", "BoltzTraP2, band interpolation and Boltzmann transport, 4 runs (18 atoms, 28 bands): from 5 s (52 irreducible k-points) to 10 s (806 irreducible k-points) on 4 vCPUs (AMD EPYC), summing to 29 s.", "Together these used 6.2 vCPU-hours."]}}